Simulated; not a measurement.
{"material": "Ni₂B on GaN(10-10)", "family": "contacts to nitride semiconductors", "design": {"semiconductor": "GaN", "face": "(10-10)", "contact": "Ni2B"}, "name": "Ni₂B on GaN(10-10)", "semiconductor": "GaN", "semiconductor_face": "(10-10)", "contact": "Ni2B", "contact_structure": "relaxed from COD 1511265", "contact_space_group": "I4/mcm", "spin": "none, so any magnetic order is left out", "terminating_element": null, "segregated_element": null, "method": "Periodic cells of alternating semiconductor and contact, each with two interfaces and its own orientation of the contact, which takes the strain. The learned potential PET-MAD chose each cell's endings and arrangement. Our DFT code then relaxed all but the semiconductor's middle in r²SCAN (PAW, 480 eV). A barrier joins r²SCAN's Fermi level to the bulk's HSE06 band edges through the electrostatic potential in that middle, with spin–orbit coupling in the valence edge. It and the interface energy are means of the cell's two interfaces. The interface energy is against the bulk semiconductor and the strained contact, whose strain energy is the learned potential's, at the chemical potentials given, which are in the middle of any range that is left free, and against the pure element for any added atoms. That with no reservoir has each cell at the potentials that favour it least, of those that the two crystals allow. A relaxation has settled once its forces are under 0.12 eV/Å and the next step promises under 0.03 eV, or once they are under 0.35 eV/Å and two steps have gained under 0.03 eV.", "check_against_measurements": {"summary": "This method failed its comparison with measurements on such contacts. Against published electron barriers of 13 contacts on GaN and AlN, it was 1.16 eV off (root mean square), though studies of n-type and p-type layers differ by more than that among themselves. Within one study, the difference between two contacts was 1.00 eV off, which is worse than the 0.42 eV of predicting none. AlGaN₂, BN, most compounds and interface energies are unchecked. That comparison came before the search was made to favour stoichiometric faces, and a rerun of most of its cases was still worse than predicting none. The calculated gaps of GaN and AlN are 3.15 and 5.61 eV, against a measured 3.43 (Liu et al., MRS Proceedings) and 6.02 (Physical Review B 82, 075208, 2010). So these values are this method's, and aren't known to be a real contact's.", "properties": {}}, "notes": ["every interface is clean and at 0 K; the search lets the outer 3 to 4 Å of each crystal mix, which for a reactive metal can take up most or all of the contact, as that may be only 11 Å thick", "the search is short and can miss the lowest arrangement, and the barriers have no image lowering or band bending", "the k-mesh is shifted to leave out the zone's centre, so states at a band's very edge aren't sampled; a negative barrier means that the Fermi level lies in the band, and its size is rough", "VASP supplied the band edges' small steps from the k-mesh to the true extrema, and the spin–orbit shift", "in choosing the cells, any more or less N than a stoichiometric face has was priced at whichever end of the semiconductor's range of chemical potentials favours it least"], "electron_barrier_eV": 0.92, "hole_barrier_eV": 2.24, "hse06_band_gap_eV": 3.15, "interface_energy_J_per_m2": 1.8, "interface_energy_with_no_reservoir_J_per_m2": 1.96, "values_are": "means over the cells", "cells_without_a_result": 0, "barrier_standard_error_eV": 0.16, "barrier_standard_error_is": "from the 0.27 eV by which such a contact's cells usually scatter", "chemical_potentials_against_the_elements_eV": {"Ga": -0.65, "N": -0.65, "Ni": -0.22, "B": -0.43}, "cells": [{"contact_face": "(101)", "contact_strains_percent": [5.4, -1.7], "area_angstrom2": 33.1, "formula": "B18Ga32N32Ni36", "electron_barrier_eV": 0.84, "hole_barrier_eV": 2.31, "interface_energy_J_per_m2": 1.66, "k_mesh": [6, 4, 1], "largest_force_eV_per_angstrom": 0.076, "relaxation_settled": true, "thickest_mixed_layer_angstrom": 0.0, "contact_atoms": 54, "contact_atoms_over_3.6_angstrom_from_the_semiconductors": 33, "structure_from_the_learned_potential": {"lattice_angstrom": [[0.0, 5.194, 0.0], [-6.377, 0.0, 0.0], [3.134, 0.003, 36.835]], "species": ["Ni", "Ni", "B", "Ni", "B", "Ni", "Ni", "Ni", "Ni", "Ni", "Ni", "Ni", "B", "B", "Ga", "Ga", "N", "N", "N", "N", "Ga", "Ga", "Ga", "N", "N", "Ga", "N", "N", "Ga", "Ga", "N", "N", "Ga", "Ga", "Ga", "N", "Ga", "N", "Ga", "N", "Ga", "N", "Ga", "N", "Ga", "N", "Ga", "N", "Ga", "N", "Ga", "N", "Ga", "N", "Ga", "N", "Ga", "N", "Ga", "N", "Ga", "N", "Ga", "N", "Ga", "N", "Ga", "Ga", "N", "N", "Ga", "N", "Ga", "N", "N", "N", "Ga", "Ga", "B", "B", "Ni", "Ni", "Ni", "Ni", "Ni", "Ni", "Ni", "B", "Ni", "B", "Ni", "Ni", "B", "B", "Ni", "Ni", "Ni", "Ni", "B", "B", "Ni", "Ni", "Ni", "Ni", "B", "B", "Ni", "Ni", "Ni", "Ni", "B", "B", "Ni", "Ni", "Ni", "Ni", "B", "B"], "cartesian_positions_angstrom": [[-6.324, 0.811, -16.404], [-3.198, 3.428, -16.322], [-6.331, 4.204, -15.357], [-1.214, 2.533, -15.247], [-3.088, 1.692, -15.13], [-4.56, 5.112, -15.015], [-1.679, 5.192, -14.853], [-4.972, 2.412, -14.812], [-3.128, 3.634, -13.592], [-0.04, 3.817, -13.431], [-3.21, 1.071, -13.235], [-6.383, 1.106, -13.199], [-4.728, 4.903, -12.976], [-1.664, 4.923, -12.882], [-4.775, 2.707, -12.034], [-1.622, 2.71, -11.977], [-4.803, 0.67, -11.914], [-1.596, 0.712, -11.861], [-4.78, 3.216, -10.149], [-1.596, 3.229, -10.11], [-4.788, 5.172, -10.085], [-1.593, 5.179, -10.047], [-6.37, 2.582, -9.201], [-3.198, 0.628, -9.186], [-6.37, 0.63, -9.182], [-3.195, 2.581, -9.196], [-6.374, 3.23, -7.369], [-3.192, 3.23, -7.366], [-6.374, 5.185, -7.332], [-3.192, 5.185, -7.334], [-1.595, 0.635, -6.438], [-4.783, 0.636, -6.432], [-1.594, 2.593, -6.438], [-4.783, 2.592, -6.432], [-4.782, -0.001, -4.588], [-4.783, 3.238, -4.604], [-1.594, -0.001, -4.591], [-1.594, 3.237, -4.607], [0.0, 2.599, -3.682], [0.0, 0.642, -3.682], [-3.188, 2.599, -3.682], [-3.188, 0.642, -3.682], [-3.188, 0.002, -1.841], [-3.188, 3.239, -1.841], [0.0, 0.002, -1.841], [0.0, 3.239, -1.841], [-4.783, 2.599, -0.92], [-4.783, 0.642, -0.92], [-1.594, 2.599, -0.92], [-1.594, 0.642, -0.92], [-1.594, 0.002, 0.92], [-1.594, 3.239, 0.92], [-4.783, 0.002, 0.92], [-4.783, 3.239, 0.92], [-3.188, 2.599, 1.841], [-3.188, 0.642, 1.841], [0.0, 2.599, 1.841], [0.0, 0.642, 1.841], [0.0, 0.002, 3.682], [0.0, 3.239, 3.682], [-3.188, 0.002, 3.682], [-3.188, 3.239, 3.682], [-1.596, 2.596, 4.581], [-1.596, 0.64, 4.614], [-4.78, 2.596, 4.582], [-4.782, 0.64, 4.612], [-4.777, 5.192, 6.443], [-1.601, 5.193, 6.448], [-1.6, 3.241, 6.429], [-4.774, 3.239, 6.432], [-0.001, 2.598, 7.295], [0.0, 0.647, 7.356], [-3.184, 2.592, 7.33], [-3.193, 0.637, 7.393], [-6.376, 3.326, 9.111], [-3.168, 3.286, 9.159], [-6.355, 0.132, 9.224], [-3.201, 0.128, 9.276], [-6.309, 2.335, 10.126], [-3.248, 2.321, 10.22], [-1.587, 3.723, 10.442], [-4.765, 3.681, 10.483], [-1.563, 1.236, 10.678], [-4.841, 1.049, 10.838], [-3.003, 5.02, 12.057], [-6.293, 2.602, 12.1], [-3.412, 2.526, 12.263], [-4.886, 4.298, 12.376], [-0.382, 5.138, 12.483], [-1.642, 1.618, 12.601], [-4.777, 0.838, 13.567], [-1.646, 3.419, 13.649], [-3.556, 4.206, 13.836], [-0.312, 1.602, 13.918], [-5.41, 3.364, 14.147], [-2.264, 0.702, 14.214], [-3.459, 2.501, 15.186], [-0.257, 5.082, 15.201], [-2.163, 4.196, 15.501], [-5.361, 1.625, 15.441], [-4.091, 5.087, 15.703], [-0.882, 2.483, 15.737], [-5.299, 3.347, 16.779], [-2.118, 0.732, 16.775], [-4.025, 1.615, 17.019], [-0.814, 4.212, 17.059], [-5.915, 0.749, 17.3], [-2.719, 3.329, 17.304], [-3.955, 5.08, 18.342], [-0.746, 2.49, 18.376], [-2.675, 1.598, 18.579], [-5.854, 4.22, 18.641], [-4.58, 2.481, 18.878], [-1.379, 5.095, 18.893], [-5.805, 0.764, 19.931], [-2.573, 3.293, 19.865], [-4.53, 4.196, 20.161], [-1.284, 1.605, 20.242]]}, "structure_relaxed_in_r2scan": {"lattice_angstrom": [[0.0, 5.194, 0.0], [-6.377, 0.0, 0.0], [3.114, -0.009, 36.794]], "species": ["Ni", "Ni", "B", "Ni", "B", "Ni", "Ni", "Ni", "Ni", "Ni", "Ni", "Ni", "B", "B", "Ga", "Ga", "N", "N", "N", "N", "Ga", "Ga", "Ga", "N", "N", "Ga", "N", "N", "Ga", "Ga", "N", "N", "Ga", "Ga", "Ga", "N", "Ga", "N", "Ga", "N", "Ga", "N", "Ga", "N", "Ga", "N", "Ga", "N", "Ga", "N", "Ga", "N", "Ga", "N", "Ga", "N", "Ga", "N", "Ga", "N", "Ga", "N", "Ga", "N", "Ga", "N", "Ga", "Ga", "N", "N", "Ga", "N", "Ga", "N", "N", "N", "Ga", "Ga", "B", "B", "Ni", "Ni", "Ni", "Ni", "Ni", "Ni", "Ni", "B", "Ni", "B", "Ni", "Ni", "B", "B", "Ni", "Ni", "Ni", "Ni", "B", "B", "Ni", "Ni", "Ni", "Ni", "B", "B", "Ni", "Ni", "Ni", "Ni", "B", "B", "Ni", "Ni", "Ni", "Ni", "B", "B"], "cartesian_positions_angstrom": [[-6.328, 0.834, -16.387], [-3.191, 3.435, -16.302], [-6.329, 4.24, -15.342], [-1.201, 2.553, -15.231], [-3.073, 1.713, -15.136], [-4.533, 5.148, -15.041], [-1.693, 5.19, -14.852], [-4.974, 2.42, -14.802], [-3.143, 3.663, -13.588], [-0.016, 3.866, -13.419], [-3.208, 1.137, -13.271], [-6.4, 1.146, -13.222], [-4.714, 4.934, -12.975], [-1.678, 4.938, -12.874], [-4.76, 2.695, -12.046], [-1.625, 2.706, -11.999], [-4.796, 0.671, -11.903], [-1.594, 0.707, -11.852], [-4.782, 3.226, -10.148], [-1.596, 3.234, -10.112], [-4.788, 5.178, -10.093], [-1.593, 5.183, -10.052], [-6.372, 2.586, -9.216], [-3.199, 0.633, -9.179], [-6.371, 0.634, -9.174], [-3.195, 2.585, -9.21], [-6.374, 3.229, -7.368], [-3.192, 3.229, -7.365], [-6.374, 5.185, -7.339], [-3.193, 5.185, -7.341], [-1.596, 0.636, -6.435], [-4.783, 0.636, -6.429], [-1.594, 2.592, -6.445], [-4.784, 2.591, -6.439], [-4.783, -0.002, -4.592], [-4.783, 3.237, -4.601], [-1.594, -0.001, -4.595], [-1.594, 3.237, -4.605], [0.0, 2.599, -3.682], [0.0, 0.642, -3.682], [-3.188, 2.599, -3.682], [-3.188, 0.642, -3.682], [-3.188, 0.002, -1.841], [-3.188, 3.239, -1.841], [0.0, 0.002, -1.841], [0.0, 3.239, -1.841], [-4.783, 2.599, -0.92], [-4.783, 0.642, -0.92], [-1.594, 2.599, -0.92], [-1.594, 0.642, -0.92], [-1.594, 0.002, 0.92], [-1.594, 3.239, 0.92], [-4.783, 0.002, 0.92], [-4.783, 3.239, 0.92], [-3.188, 2.599, 1.841], [-3.188, 0.642, 1.841], [0.0, 2.599, 1.841], [0.0, 0.642, 1.841], [0.0, 0.002, 3.682], [0.0, 3.239, 3.682], [-3.188, 0.002, 3.682], [-3.188, 3.239, 3.682], [-1.596, 2.594, 4.588], [-1.596, 0.638, 4.61], [-4.78, 2.595, 4.59], [-4.781, 0.639, 4.609], [-4.776, 5.189, 6.454], [-1.598, 5.189, 6.459], [-1.599, 3.238, 6.423], [-4.773, 3.236, 6.427], [-0.0, 2.593, 7.302], [0.002, 0.643, 7.359], [-3.182, 2.588, 7.34], [-3.189, 0.634, 7.393], [-6.374, 3.31, 9.102], [-3.174, 3.275, 9.15], [-6.345, 0.116, 9.247], [-3.209, 0.104, 9.292], [-6.292, 2.346, 10.124], [-3.256, 2.346, 10.223], [-1.568, 3.749, 10.471], [-4.763, 3.74, 10.523], [-1.578, 1.275, 10.67], [-4.822, 1.071, 10.835], [-2.993, 5.018, 12.053], [-6.275, 2.592, 12.104], [-3.434, 2.552, 12.291], [-4.892, 4.307, 12.392], [-0.387, 5.149, 12.48], [-1.639, 1.64, 12.595], [-4.775, 0.835, 13.554], [-1.638, 3.427, 13.64], [-3.55, 4.217, 13.856], [-0.316, 1.612, 13.908], [-5.408, 3.372, 14.153], [-2.272, 0.711, 14.197], [-3.457, 2.506, 15.168], [-0.262, 5.098, 15.178], [-2.175, 4.208, 15.483], [-5.364, 1.625, 15.44], [-4.099, 5.107, 15.699], [-0.888, 2.498, 15.724], [-5.295, 3.351, 16.759], [-2.113, 0.74, 16.76], [-4.027, 1.628, 17.01], [-0.823, 4.225, 17.036], [-5.932, 0.754, 17.288], [-2.737, 3.336, 17.287], [-3.963, 5.094, 18.322], [-0.752, 2.509, 18.347], [-2.675, 1.608, 18.565], [-5.863, 4.22, 18.608], [-4.589, 2.497, 18.868], [-1.394, 5.1, 18.878], [-5.82, 0.773, 19.893], [-2.578, 3.304, 19.85], [-4.536, 4.204, 20.136], [-1.302, 1.615, 20.189]]}}, {"contact_face": "(001)", "contact_strains_percent": [5.4, -2.9], "area_angstrom2": 49.7, "formula": "B28Ga48N48Ni48", "electron_barrier_eV": 0.95, "hole_barrier_eV": 2.2, "interface_energy_J_per_m2": 1.66, "k_mesh": [6, 4, 1], "largest_force_eV_per_angstrom": 0.092, "relaxation_settled": true, "thickest_mixed_layer_angstrom": 0.0, "contact_atoms": 76, "contact_atoms_over_3.6_angstrom_from_the_semiconductors": 51, "structure_from_the_learned_potential": {"lattice_angstrom": [[0.0, 5.194, 0.0], [-9.565, 0.0, 0.0], [-1.469, 0.416, 35.949]], "species": ["Ni", "Ni", "Ni", "Ni", "Ni", "Ni", "Ni", "Ni", "B", "B", "B", "B", "Ni", "Ni", "Ni", "Ni", "Ni", "Ni", "Ni", "Ni", "B", "B", "B", "B", "Ga", "Ga", "Ga", "N", "N", "N", "N", "N", "N", "Ga", "Ga", "Ga", "Ga", "Ga", "Ga", "N", "N", "N", "N", "N", "N", "Ga", "Ga", "Ga", "Ga", "N", "Ga", "N", "Ga", "N", "Ga", "N", "Ga", "N", "Ga", "N", "Ga", "N", "Ga", "N", "Ga", "N", "Ga", "N", "Ga", "N", "Ga", "N", "Ga", "N", "Ga", "N", "Ga", "N", "Ga", "N", "Ga", "N", "Ga", "N", "Ga", "N", "Ga", "N", "Ga", "N", "Ga", "N", "Ga", "N", "Ga", "N", "Ga", "Ga", "Ga", "N", "N", "N", "N", "N", "Ga", "N", "Ga", "Ga", "Ga", "Ga", "N", "Ga", "N", "N", "N", "N", "N", "Ga", "Ga", "Ga", "B", "B", "B", "B", "Ni", "Ni", "Ni", "Ni", "Ni", "Ni", "Ni", "Ni", "B", "B", "B", "B", "Ni", "Ni", "Ni", "Ni", "Ni", "Ni", "Ni", "Ni", "B", "B", "B", "B", "Ni", "Ni", "Ni", "Ni", "Ni", "Ni", "Ni", "Ni", "B", "B", "B", "B", "Ni", "Ni", "Ni", "Ni", "Ni", "Ni", "Ni", "Ni", "B", "B", "B", "B"], "cartesian_positions_angstrom": [[-5.488, 1.514, -14.898], [-7.88, 2.424, -14.846], [-0.718, 1.553, -14.822], [-3.103, 2.361, -14.829], [-7.057, 4.984, -14.814], [-4.671, 4.158, -14.823], [-9.499, 4.146, -14.772], [-2.311, 4.986, -14.765], [-8.677, 0.671, -13.809], [-6.262, 3.319, -13.787], [-1.566, 3.274, -13.733], [-3.875, 0.653, -13.714], [-4.702, 2.349, -12.877], [-7.004, 1.657, -12.758], [-9.514, 2.464, -12.732], [-7.819, 4.218, -12.689], [-2.276, 1.608, -12.676], [-0.717, 4.974, -12.608], [-5.356, 4.95, -12.617], [-3.045, 4.132, -12.606], [-8.624, 0.817, -12.003], [-1.521, 3.155, -11.523], [-8.128, 2.623, -11.357], [-4.593, 3.452, -11.362], [-1.597, 0.104, -10.31], [-4.817, 0.196, -10.254], [-7.994, 5.19, -10.146], [-1.558, 3.256, -10.074], [-7.973, 3.179, -10.043], [-4.758, 3.303, -9.976], [-3.192, 0.667, -9.282], [-6.4, 0.634, -9.212], [-0.037, 0.605, -9.182], [-3.144, 2.6, -9.162], [-6.364, 2.571, -9.146], [-0.023, 2.538, -9.115], [-3.189, 5.197, -7.402], [-6.375, 5.185, -7.355], [-0.019, 5.176, -7.344], [-3.174, 3.241, -7.352], [-6.378, 3.231, -7.343], [-0.001, 3.224, -7.325], [-4.776, 0.641, -6.465], [-1.612, 0.637, -6.449], [-7.975, 0.629, -6.449], [-4.773, 2.599, -6.429], [-7.968, 2.585, -6.414], [-1.598, 2.591, -6.409], [-4.78, 0.004, -4.603], [-4.781, 3.24, -4.606], [-1.598, 0.002, -4.595], [-1.595, 3.24, -4.594], [-7.971, -0.001, -4.594], [-7.97, 3.237, -4.598], [-6.377, 2.599, -3.682], [-6.377, 0.642, -3.682], [-3.188, 2.599, -3.682], [-3.188, 0.642, -3.682], [0.0, 2.599, -3.682], [0.0, 0.642, -3.682], [-3.188, 0.002, -1.841], [-3.188, 3.239, -1.841], [0.0, 0.002, -1.841], [0.0, 3.239, -1.841], [-6.377, 0.002, -1.841], [-6.377, 3.239, -1.841], [-4.783, 2.599, -0.92], [-4.783, 0.642, -0.92], [-1.594, 2.599, -0.92], [-1.594, 0.642, -0.92], [-7.971, 2.599, -0.92], [-7.971, 0.642, -0.92], [-1.594, 0.002, 0.92], [-1.594, 3.239, 0.92], [-7.971, 0.002, 0.92], [-7.971, 3.239, 0.92], [-4.783, 0.002, 0.92], [-4.783, 3.239, 0.92], [-3.188, 2.599, 1.841], [-3.188, 0.642, 1.841], [0.0, 2.599, 1.841], [0.0, 0.642, 1.841], [-6.377, 2.599, 1.841], [-6.377, 0.642, 1.841], [0.0, 0.002, 3.682], [0.0, 3.239, 3.682], [-6.377, 0.002, 3.682], [-6.377, 3.239, 3.682], [-3.188, 0.002, 3.682], [-3.188, 3.239, 3.682], [-1.593, 2.603, 4.607], [-1.591, 0.644, 4.605], [-7.976, 2.601, 4.602], [-7.978, 0.644, 4.599], [-4.778, 2.601, 4.595], [-4.781, 0.647, 4.583], [-4.773, 5.19, 6.388], [-7.999, 5.192, 6.415], [-1.578, 5.196, 6.425], [-4.764, 3.237, 6.453], [-7.988, 3.235, 6.463], [-1.589, 3.24, 6.468], [-6.379, 0.647, 7.266], [-3.186, 0.647, 7.313], [-6.371, 2.593, 7.339], [-0.005, 0.639, 7.396], [-3.175, 2.6, 7.398], [-0.011, 2.6, 7.411], [-6.381, 5.157, 9.033], [-3.183, 5.168, 9.091], [-6.357, 3.234, 9.183], [-0.011, 5.184, 9.227], [-3.162, 3.244, 9.274], [-0.014, 3.241, 9.283], [-4.805, 0.671, 9.925], [-7.912, 0.682, 10.01], [-1.65, 0.668, 10.07], [-7.942, 2.668, 10.202], [-4.79, 2.707, 10.252], [-1.578, 2.731, 10.385], [-4.834, 0.267, 11.257], [-7.595, 0.241, 11.341], [-2.04, 0.538, 11.425], [-7.766, 3.787, 12.07], [-6.059, 4.787, 12.587], [-6.928, 2.004, 12.639], [-4.548, 2.851, 12.672], [-3.666, 0.24, 12.736], [-2.087, 2.041, 12.736], [-9.328, 2.769, 12.763], [-1.373, 4.536, 12.819], [-8.571, 0.228, 12.984], [-5.316, 1.192, 13.736], [-2.978, 3.694, 13.761], [-0.618, 1.085, 13.827], [-7.783, 3.644, 13.871], [-4.552, 4.597, 14.816], [-3.754, 2.017, 14.811], [-6.14, 2.813, 14.813], [-6.918, 0.208, 14.837], [-1.383, 2.805, 14.876], [-8.559, 1.926, 14.883], [-2.183, 0.232, 14.905], [-9.386, 4.536, 14.968], [-5.346, 1.098, 15.86], [-0.587, 1.09, 15.93], [-2.976, 3.705, 15.893], [-7.738, 3.685, 15.858], [-6.94, 1.977, 16.924], [-2.175, 1.973, 16.966], [-3.772, 0.216, 16.943], [-8.539, 0.232, 16.983], [-6.153, 4.568, 16.934], [-1.384, 4.563, 16.989], [-4.558, 2.809, 16.926], [-9.336, 2.822, 16.961], [-7.746, 3.692, 17.989], [-2.974, 3.692, 18.004], [-5.358, 1.095, 17.981], [-0.582, 1.095, 18.012], [-9.34, 4.566, 19.054], [-4.551, 4.577, 19.048], [-6.149, 2.824, 19.007], [-1.378, 2.82, 19.048], [-8.551, 1.96, 19.032], [-3.764, 1.974, 19.026], [-6.943, 0.21, 19.027], [-2.166, 0.219, 19.074], [-0.579, 1.093, 20.145], [-5.349, 1.085, 20.077], [-7.736, 3.68, 20.095], [-2.981, 3.688, 20.109]]}, "structure_relaxed_in_r2scan": {"lattice_angstrom": [[0.0, 5.194, 0.0], [-9.565, 0.0, 0.0], [-1.494, 0.412, 35.864]], "species": ["Ni", "Ni", "Ni", "Ni", "Ni", "Ni", "Ni", "Ni", "B", "B", "B", "B", "Ni", "Ni", "Ni", "Ni", "Ni", "Ni", "Ni", "Ni", "B", "B", "B", "B", "Ga", "Ga", "Ga", "N", "N", "N", "N", "N", "N", "Ga", "Ga", "Ga", "Ga", "Ga", "Ga", "N", "N", "N", "N", "N", "N", "Ga", "Ga", "Ga", "Ga", "N", "Ga", "N", "Ga", "N", "Ga", "N", "Ga", "N", "Ga", "N", "Ga", "N", "Ga", "N", "Ga", "N", "Ga", "N", "Ga", "N", "Ga", "N", "Ga", "N", "Ga", "N", "Ga", "N", "Ga", "N", "Ga", "N", "Ga", "N", "Ga", "N", "Ga", "N", "Ga", "N", "Ga", "N", "Ga", "N", "Ga", "N", "Ga", "Ga", "Ga", "N", "N", "N", "N", "N", "Ga", "N", "Ga", "Ga", "Ga", "Ga", "N", "Ga", "N", "N", "N", "N", "N", "Ga", "Ga", "Ga", "B", "B", "B", "B", "Ni", "Ni", "Ni", "Ni", "Ni", "Ni", "Ni", "Ni", "B", "B", "B", "B", "Ni", "Ni", "Ni", "Ni", "Ni", "Ni", "Ni", "Ni", "B", "B", "B", "B", "Ni", "Ni", "Ni", "Ni", "Ni", "Ni", "Ni", "Ni", "B", "B", "B", "B", "Ni", "Ni", "Ni", "Ni", "Ni", "Ni", "Ni", "Ni", "B", "B", "B", "B"], "cartesian_positions_angstrom": [[-5.472, 1.529, -14.855], [-7.869, 2.425, -14.811], [-0.71, 1.579, -14.784], [-3.086, 2.375, -14.78], [-7.03, 4.99, -14.762], [-4.64, 4.179, -14.788], [-9.472, 4.164, -14.722], [-2.277, 4.993, -14.736], [-8.663, 0.687, -13.783], [-6.233, 3.317, -13.774], [-1.54, 3.283, -13.697], [-3.844, 0.66, -13.709], [-4.67, 2.348, -12.837], [-6.971, 1.679, -12.743], [-9.5, 2.475, -12.701], [-7.799, 4.214, -12.645], [-2.251, 1.59, -12.643], [-0.707, 4.963, -12.562], [-5.335, 4.956, -12.603], [-3.042, 4.141, -12.589], [-8.592, 0.834, -11.994], [-1.518, 3.175, -11.541], [-8.107, 2.615, -11.36], [-4.581, 3.47, -11.348], [-1.61, 0.13, -10.334], [-4.834, 0.244, -10.294], [-8.009, 5.193, -10.154], [-1.554, 3.27, -10.076], [-7.973, 3.176, -10.03], [-4.764, 3.308, -9.962], [-3.203, 0.689, -9.276], [-6.407, 0.646, -9.2], [-0.049, 0.62, -9.174], [-3.139, 2.622, -9.173], [-6.367, 2.583, -9.142], [-0.026, 2.554, -9.124], [-3.193, 5.212, -7.42], [-6.375, 5.195, -7.367], [-0.024, 5.187, -7.354], [-3.172, 3.256, -7.347], [-6.378, 3.242, -7.331], [-0.003, 3.234, -7.319], [-4.777, 0.648, -6.458], [-1.617, 0.646, -6.442], [-7.977, 0.635, -6.442], [-4.772, 2.605, -6.436], [-7.971, 2.589, -6.42], [-1.599, 2.598, -6.415], [-4.779, 0.006, -4.612], [-4.781, 3.242, -4.598], [-1.6, 0.004, -4.604], [-1.595, 3.243, -4.586], [-7.972, 0.001, -4.602], [-7.971, 3.24, -4.59], [-6.377, 2.599, -3.682], [-6.377, 0.642, -3.682], [-3.188, 2.599, -3.682], [-3.188, 0.642, -3.682], [0.0, 2.599, -3.682], [0.0, 0.642, -3.682], [-3.188, 0.002, -1.841], [-3.188, 3.239, -1.841], [0.0, 0.002, -1.841], [0.0, 3.239, -1.841], [-6.377, 0.002, -1.841], [-6.377, 3.239, -1.841], [-4.783, 2.599, -0.92], [-4.783, 0.642, -0.92], [-1.594, 2.599, -0.92], [-1.594, 0.642, -0.92], [-7.971, 2.599, -0.92], [-7.971, 0.642, -0.92], [-1.594, 0.002, 0.92], [-1.594, 3.239, 0.92], [-7.971, 0.002, 0.92], [-7.971, 3.239, 0.92], [-4.783, 0.002, 0.92], [-4.783, 3.239, 0.92], [-3.188, 2.599, 1.841], [-3.188, 0.642, 1.841], [0.0, 2.599, 1.841], [0.0, 0.642, 1.841], [-6.377, 2.599, 1.841], [-6.377, 0.642, 1.841], [0.0, 0.002, 3.682], [0.0, 3.239, 3.682], [-6.377, 0.002, 3.682], [-6.377, 3.239, 3.682], [-3.188, 0.002, 3.682], [-3.188, 3.239, 3.682], [-1.594, 2.602, 4.617], [-1.591, 0.643, 4.6], [-7.976, 2.6, 4.611], [-7.978, 0.644, 4.591], [-4.777, 2.6, 4.604], [-4.78, 0.647, 4.576], [-4.771, 5.189, 6.395], [-7.997, 5.191, 6.421], [-1.582, 5.195, 6.436], [-4.762, 3.237, 6.446], [-7.987, 3.236, 6.457], [-1.591, 3.239, 6.465], [-6.377, 0.647, 7.261], [-3.188, 0.648, 7.314], [-6.368, 2.594, 7.351], [-0.004, 0.642, 7.387], [-3.177, 2.602, 7.419], [-0.011, 2.602, 7.424], [-6.378, 5.16, 9.04], [-3.192, 5.17, 9.107], [-6.356, 3.237, 9.172], [-0.002, 5.186, 9.226], [-3.166, 3.247, 9.273], [-0.012, 3.244, 9.276], [-4.811, 0.668, 9.931], [-7.908, 0.683, 10.002], [-1.642, 0.663, 10.048], [-7.939, 2.679, 10.218], [-4.795, 2.712, 10.29], [-1.581, 2.765, 10.425], [-4.841, 0.286, 11.281], [-7.61, 0.235, 11.346], [-1.989, 0.571, 11.418], [-7.766, 3.792, 12.054], [-6.06, 4.774, 12.586], [-6.929, 1.983, 12.614], [-4.548, 2.854, 12.674], [-3.659, 0.258, 12.736], [-2.1, 2.054, 12.71], [-9.335, 2.773, 12.765], [-1.381, 4.533, 12.779], [-8.574, 0.246, 12.967], [-5.322, 1.184, 13.723], [-2.979, 3.713, 13.763], [-0.618, 1.093, 13.818], [-7.783, 3.66, 13.847], [-4.57, 4.604, 14.794], [-3.748, 2.018, 14.783], [-6.144, 2.812, 14.781], [-6.928, 0.211, 14.821], [-1.376, 2.8, 14.852], [-8.552, 1.94, 14.857], [-2.191, 0.22, 14.866], [-9.394, 4.54, 14.936], [-5.346, 1.111, 15.824], [-0.588, 1.096, 15.895], [-2.976, 3.71, 15.851], [-7.743, 3.687, 15.839], [-6.952, 1.982, 16.891], [-2.186, 1.99, 16.931], [-3.77, 0.224, 16.91], [-8.54, 0.226, 16.945], [-6.154, 4.57, 16.9], [-1.381, 4.582, 16.961], [-4.567, 2.816, 16.888], [-9.349, 2.822, 16.929], [-7.751, 3.693, 17.96], [-2.978, 3.702, 17.965], [-5.362, 1.098, 17.944], [-0.588, 1.105, 17.978], [-9.353, 4.584, 19.021], [-4.56, 4.586, 19.005], [-6.145, 2.823, 18.971], [-1.375, 2.825, 19.01], [-8.546, 1.97, 18.995], [-3.766, 1.987, 18.986], [-6.955, 0.208, 18.986], [-2.176, 0.23, 19.044], [-0.582, 1.101, 20.098], [-5.354, 1.092, 20.043], [-7.742, 3.686, 20.053], [-2.98, 3.702, 20.063]]}}, {"contact_face": "(101)", "contact_strains_percent": [3.6, 0.1], "area_angstrom2": 66.2, "formula": "B36Ga64N64Ni64", "electron_barrier_eV": 0.95, "hole_barrier_eV": 2.2, "interface_energy_J_per_m2": 2.08, "k_mesh": [4, 4, 1], "largest_force_eV_per_angstrom": 0.09, "relaxation_settled": true, "thickest_mixed_layer_angstrom": 0.0, "contact_atoms": 100, "contact_atoms_over_3.6_angstrom_from_the_semiconductors": 69, "structure_from_the_learned_potential": {"lattice_angstrom": [[6.377, 5.194, 0.0], [-6.377, 5.194, 0.0], [-1.049, 4.022, 35.742]], "species": ["Ni", "Ni", "Ni", "Ni", "Ni", "Ni", "Ni", "Ni", "B", "B", "B", "B", "Ni", "Ni", "Ni", "Ni", "Ni", "Ni", "B", "Ni", "B", "B", "Ni", "Ni", "Ni", "Ni", "Ni", "B", "B", "B", "N", "Ga", "Ga", "Ga", "N", "Ga", "N", "N", "Ga", "N", "N", "N", "N", "Ga", "Ga", "Ga", "N", "Ga", "Ga", "Ga", "Ga", "N", "N", "N", "N", "N", "N", "N", "Ga", "Ga", "Ga", "Ga", "Ga", "N", "Ga", "N", "Ga", "N", "Ga", "N", "Ga", "N", "Ga", "N", "Ga", "N", "Ga", "N", "Ga", "N", "Ga", "N", "Ga", "N", "Ga", "N", "Ga", "N", "Ga", "N", "Ga", "N", "Ga", "N", "Ga", "N", "Ga", "N", "Ga", "N", "Ga", "N", "Ga", "N", "Ga", "N", "Ga", "N", "Ga", "N", "Ga", "N", "Ga", "N", "Ga", "N", "Ga", "N", "Ga", "N", "Ga", "N", "Ga", "N", "Ga", "N", "Ga", "Ga", "Ga", "Ga", "N", "N", "N", "N", "N", "N", "Ga", "Ga", "N", "N", "Ga", "Ga", "Ga", "Ga", "N", "N", "Ga", "Ga", "N", "N", "Ga", "N", "N", "N", "N", "Ga", "Ga", "Ga", "B", "B", "B", "Ni", "Ni", "Ni", "Ni", "Ni", "B", "B", "Ni", "B", "Ni", "Ni", "Ni", "Ni", "Ni", "Ni", "B", "B", "B", "B", "Ni", "Ni", "Ni", "Ni", "Ni", "Ni", "Ni", "Ni", "B", "B", "B", "B", "Ni", "Ni", "Ni", "Ni", "Ni", "Ni", "Ni", "Ni", "B", "B", "B", "B", "Ni", "Ni", "Ni", "Ni", "Ni", "Ni", "Ni", "Ni", "B", "B", "B", "B", "Ni", "Ni", "Ni", "Ni", "Ni", "Ni", "Ni", "Ni", "B", "B", "B", "B"], "cartesian_positions_angstrom": [[3.41, 3.044, -15.239], [-1.381, 4.358, -15.231], [1.78, 6.958, -15.199], [0.254, 0.385, -15.174], [-1.075, 2.16, -14.3], [-2.685, 6.056, -14.265], [2.075, 4.734, -14.253], [0.532, 8.649, -13.975], [3.36, 6.437, -13.957], [0.175, 3.858, -13.91], [-1.371, 7.75, -13.87], [-4.582, 5.104, -13.798], [1.452, 2.131, -13.704], [-0.114, 6.064, -13.672], [4.742, 4.654, -13.637], [-3.361, 3.321, -13.502], [3.41, 2.933, -12.606], [-1.386, 4.362, -12.602], [3.083, 5.022, -12.529], [1.822, 6.597, -12.485], [-0.233, 2.512, -12.488], [-1.736, 6.399, -12.476], [0.322, 0.462, -12.392], [4.4, 6.591, -12.233], [-3.612, 5.739, -12.13], [1.202, 4.068, -12.091], [-0.624, 8.007, -11.909], [1.554, 2.118, -11.546], [1.368, 8.016, -11.326], [-1.553, 2.974, -11.242], [1.555, 2.982, -10.322], [1.583, 5.502, -10.291], [4.791, 5.239, -10.263], [-1.623, 5.271, -10.227], [-1.533, 8.484, -10.186], [-4.821, 5.271, -10.111], [1.612, 8.474, -10.015], [-1.598, 3.289, -9.878], [-3.128, 7.81, -9.307], [-0.023, 5.851, -9.242], [3.16, 5.815, -9.216], [-3.177, 5.848, -9.198], [-0.032, 0.622, -9.152], [-0.073, 7.81, -9.138], [0.04, 2.549, -9.128], [3.182, 7.752, -9.086], [3.186, 3.225, -7.43], [0.0, 5.194, -7.383], [3.179, 5.174, -7.373], [-3.183, 5.2, -7.351], [-0.012, 10.375, -7.324], [0.025, 3.241, -7.345], [-0.003, 8.424, -7.321], [-3.197, 3.24, -7.303], [1.589, 5.826, -6.454], [-1.587, 5.83, -6.449], [4.766, 5.832, -6.441], [-4.781, 5.832, -6.439], [-1.614, 7.786, -6.439], [1.618, 2.592, -6.438], [-1.584, 2.595, -6.416], [1.588, 7.78, -6.403], [1.594, 5.193, -4.6], [1.6, 3.237, -4.61], [-1.592, 5.198, -4.596], [-1.59, 3.242, -4.597], [4.779, 5.194, -4.593], [-1.601, 8.43, -4.61], [-4.781, 5.197, -4.591], [1.592, 8.434, -4.589], [0.0, 2.599, -3.682], [0.0, 0.642, -3.682], [-3.188, 2.599, -3.682], [3.188, 5.836, -3.682], [3.188, 2.599, -3.682], [-3.188, 5.836, -3.682], [0.0, 7.792, -3.682], [0.0, 5.836, -3.682], [3.188, 5.196, -1.841], [3.188, 3.239, -1.841], [0.0, 5.196, -1.841], [0.0, 3.239, -1.841], [0.0, 0.002, -1.841], [0.0, 8.433, -1.841], [-3.188, 5.196, -1.841], [-3.188, 3.239, -1.841], [1.594, 2.599, -0.92], [-4.783, 5.836, -0.92], [-1.594, 2.599, -0.92], [4.783, 5.836, -0.92], [-1.594, 7.792, -0.92], [-1.594, 5.836, -0.92], [1.594, 7.792, -0.92], [1.594, 5.836, -0.92], [4.783, 5.196, 0.92], [-1.594, 8.433, 0.92], [1.594, 5.196, 0.92], [1.594, 3.239, 0.92], [-4.783, 5.196, 0.92], [1.594, 8.433, 0.92], [-1.594, 5.196, 0.92], [-1.594, 3.239, 0.92], [3.188, 2.599, 1.841], [-3.188, 5.836, 1.841], [0.0, 2.599, 1.841], [0.0, 0.642, 1.841], [0.0, 7.792, 1.841], [0.0, 5.836, 1.841], [-3.188, 2.599, 1.841], [3.188, 5.836, 1.841], [0.0, 0.002, 3.682], [0.0, 8.433, 3.682], [3.188, 5.196, 3.682], [3.188, 3.239, 3.682], [-3.188, 5.196, 3.682], [-3.188, 3.239, 3.682], [0.0, 5.196, 3.682], [0.0, 3.239, 3.682], [-1.594, 7.793, 4.592], [-1.598, 5.836, 4.602], [1.589, 2.596, 4.589], [-4.783, 5.834, 4.611], [1.601, 7.798, 4.592], [1.595, 5.842, 4.587], [-1.594, 2.601, 4.605], [4.784, 5.837, 4.604], [1.6, 5.196, 6.4], [-1.607, 5.194, 6.427], [4.789, 5.196, 6.431], [-4.782, 5.198, 6.445], [1.614, 8.438, 6.438], [1.576, 3.24, 6.435], [-1.598, 8.429, 6.443], [-1.591, 3.241, 6.463], [0.008, 5.835, 7.315], [3.186, 5.862, 7.328], [-3.212, 7.768, 7.319], [0.024, 7.799, 7.325], [-0.006, 0.644, 7.374], [-3.187, 5.818, 7.388], [-0.002, 2.586, 7.376], [3.193, 7.822, 7.394], [-0.006, 5.134, 9.093], [3.158, 5.171, 9.102], [3.129, 3.25, 9.135], [0.056, 8.482, 9.144], [-6.324, 5.226, 9.219], [-3.215, 5.217, 9.262], [-0.02, 3.199, 9.267], [-3.175, 3.254, 9.274], [-1.584, 7.932, 9.944], [-1.506, 5.94, 9.996], [1.576, 5.86, 10.031], [4.712, 5.718, 10.138], [-4.782, 5.895, 10.16], [1.575, 7.91, 10.262], [-1.612, 2.593, 10.268], [1.622, 2.644, 10.28], [1.433, 5.307, 11.336], [-1.269, 6.009, 11.412], [4.611, 5.133, 11.497], [-4.91, 5.406, 12.059], [3.053, 6.635, 12.125], [-0.15, 4.242, 12.151], [-1.792, 8.018, 12.22], [2.309, 3.971, 12.437], [-0.4, 9.679, 12.464], [-2.042, 3.187, 12.487], [0.763, 8.056, 12.533], [-3.641, 7.052, 12.549], [-0.862, 1.489, 12.618], [-2.425, 5.269, 12.749], [-3.698, 3.499, 13.659], [4.254, 4.885, 13.637], [-0.45, 6.246, 13.609], [1.088, 2.296, 13.679], [-4.038, 5.744, 13.913], [3.933, 7.025, 13.924], [0.787, 4.399, 13.941], [-0.781, 8.33, 13.973], [2.031, 6.068, 14.196], [0.501, 10.058, 14.223], [-1.119, 3.518, 14.259], [-2.723, 7.423, 14.31], [0.788, 7.836, 15.231], [2.354, 3.94, 15.262], [-0.836, 1.339, 15.262], [-2.437, 5.222, 15.284], [-4.3, 4.323, 15.526], [0.472, 3.03, 15.536], [-1.097, 6.937, 15.483], [3.625, 5.66, 15.48], [-4.663, 6.477, 15.794], [0.102, 5.198, 15.743], [-1.484, 9.114, 15.761], [-3.068, 2.576, 15.793], [0.471, 9.899, 16.832], [-1.116, 3.418, 16.852], [-2.703, 7.318, 16.842], [2.055, 6.001, 16.839], [1.716, 8.137, 17.1], [0.112, 1.639, 17.103], [-1.483, 5.553, 17.094], [3.295, 4.245, 17.095], [-3.374, 4.631, 17.389], [1.406, 3.331, 17.384], [-0.179, 7.236, 17.351], [4.586, 5.934, 17.364], [-4.669, 6.36, 18.425], [0.098, 5.062, 18.413], [-1.483, 8.96, 18.388], [3.325, 7.664, 18.414], [-1.767, 4.15, 18.703], [2.99, 2.845, 18.691], [1.413, 6.762, 18.671], [-0.194, 0.267, 18.674], [-2.157, 6.292, 18.923], [2.63, 4.97, 18.929], [1.059, 8.908, 18.923], [-0.515, 2.4, 18.949], [-3.36, 4.494, 19.994], [1.419, 3.188, 20.082], [-0.198, 7.142, 19.952], [4.584, 5.842, 19.97], [-2.07, 2.719, 20.303], [-3.762, 6.661, 20.319], [1.048, 5.39, 20.218], [-0.557, 9.285, 20.225]]}, "structure_relaxed_in_r2scan": {"lattice_angstrom": [[6.377, 5.194, 0.0], [-6.377, 5.194, 0.0], [-1.035, 4.076, 35.726]], "species": ["Ni", "Ni", "Ni", "Ni", "Ni", "Ni", "Ni", "Ni", "B", "B", "B", "B", "Ni", "Ni", "Ni", "Ni", "Ni", "Ni", "B", "Ni", "B", "B", "Ni", "Ni", "Ni", "Ni", "Ni", "B", "B", "B", "N", "Ga", "Ga", "Ga", "N", "Ga", "N", "N", "Ga", "N", "N", "N", "N", "Ga", "Ga", "Ga", "N", "Ga", "Ga", "Ga", "Ga", "N", "N", "N", "N", "N", "N", "N", "Ga", "Ga", "Ga", "Ga", "Ga", "N", "Ga", "N", "Ga", "N", "Ga", "N", "Ga", "N", "Ga", "N", "Ga", "N", "Ga", "N", "Ga", "N", "Ga", "N", "Ga", "N", "Ga", "N", "Ga", "N", "Ga", "N", "Ga", "N", "Ga", "N", "Ga", "N", "Ga", "N", "Ga", "N", "Ga", "N", "Ga", "N", "Ga", "N", "Ga", "N", "Ga", "N", "Ga", "N", "Ga", "N", "Ga", "N", "Ga", "N", "Ga", "N", "Ga", "N", "Ga", "N", "Ga", "N", "Ga", "Ga", "Ga", "Ga", "N", "N", "N", "N", "N", "N", "Ga", "Ga", "N", "N", "Ga", "Ga", "Ga", "Ga", "N", "N", "Ga", "Ga", "N", "N", "Ga", "N", "N", "N", "N", "Ga", "Ga", "Ga", "B", "B", "B", "Ni", "Ni", "Ni", "Ni", "Ni", "B", "B", "Ni", "B", "Ni", "Ni", "Ni", "Ni", "Ni", "Ni", "B", "B", "B", "B", "Ni", "Ni", "Ni", "Ni", "Ni", "Ni", "Ni", "Ni", "B", "B", "B", "B", "Ni", "Ni", "Ni", "Ni", "Ni", "Ni", "Ni", "Ni", "B", "B", "B", "B", "Ni", "Ni", "Ni", "Ni", "Ni", "Ni", "Ni", "Ni", "B", "B", "B", "B", "Ni", "Ni", "Ni", "Ni", "Ni", "Ni", "Ni", "Ni", "B", "B", "B", "B"], "cartesian_positions_angstrom": [[3.383, 3.023, -15.243], [-1.403, 4.332, -15.219], [1.768, 6.946, -15.198], [0.229, 0.383, -15.184], [-1.096, 2.133, -14.29], [-2.682, 6.043, -14.265], [2.053, 4.731, -14.25], [0.52, 8.662, -14.003], [3.344, 6.431, -13.953], [0.145, 3.861, -13.907], [-1.374, 7.754, -13.902], [-4.605, 5.114, -13.818], [1.416, 2.125, -13.701], [-0.119, 6.068, -13.672], [4.708, 4.661, -13.66], [-3.359, 3.333, -13.528], [3.389, 2.938, -12.651], [-1.39, 4.4, -12.585], [3.058, 5.034, -12.544], [1.802, 6.621, -12.487], [-0.272, 2.535, -12.494], [-1.749, 6.419, -12.475], [0.304, 0.485, -12.374], [4.383, 6.591, -12.212], [-3.632, 5.755, -12.148], [1.187, 4.079, -12.092], [-0.649, 8.026, -11.935], [1.586, 2.146, -11.549], [1.318, 8.007, -11.305], [-1.53, 3.004, -11.268], [1.56, 2.983, -10.317], [1.584, 5.517, -10.302], [4.808, 5.237, -10.265], [-1.632, 5.296, -10.247], [-1.519, 8.493, -10.146], [-4.805, 5.271, -10.142], [1.614, 8.474, -10.002], [-1.587, 3.293, -9.887], [-3.123, 7.818, -9.303], [-0.023, 5.863, -9.237], [3.171, 5.827, -9.218], [-3.177, 5.863, -9.183], [-0.013, 0.629, -9.152], [-0.066, 7.82, -9.124], [0.043, 2.554, -9.13], [3.193, 7.762, -9.096], [3.188, 3.232, -7.42], [0.002, 5.2, -7.39], [3.183, 5.182, -7.382], [-3.181, 5.205, -7.357], [-0.006, 10.381, -7.332], [0.028, 3.246, -7.341], [0.004, 8.432, -7.303], [-3.192, 3.246, -7.305], [1.593, 5.83, -6.452], [-1.584, 5.834, -6.444], [4.77, 5.836, -6.44], [-4.777, 5.836, -6.434], [-1.611, 7.788, -6.439], [1.62, 2.595, -6.441], [-1.582, 2.597, -6.423], [1.596, 7.782, -6.404], [1.593, 5.193, -4.604], [1.6, 3.238, -4.605], [-1.592, 5.198, -4.6], [-1.59, 3.242, -4.596], [4.779, 5.195, -4.598], [-1.6, 8.432, -4.605], [-4.781, 5.197, -4.595], [1.594, 8.435, -4.583], [0.0, 2.599, -3.682], [0.0, 0.642, -3.682], [-3.188, 2.599, -3.682], [3.188, 5.836, -3.682], [3.188, 2.599, -3.682], [-3.188, 5.836, -3.682], [0.0, 7.792, -3.682], [0.0, 5.836, -3.682], [3.188, 5.196, -1.841], [3.188, 3.239, -1.841], [0.0, 5.196, -1.841], [0.0, 3.239, -1.841], [0.0, 0.002, -1.841], [0.0, 8.433, -1.841], [-3.188, 5.196, -1.841], [-3.188, 3.239, -1.841], [1.594, 2.599, -0.92], [-4.783, 5.836, -0.92], [-1.594, 2.599, -0.92], [4.783, 5.836, -0.92], [-1.594, 7.792, -0.92], [-1.594, 5.836, -0.92], [1.594, 7.792, -0.92], [1.594, 5.836, -0.92], [4.783, 5.196, 0.92], [-1.594, 8.433, 0.92], [1.594, 5.196, 0.92], [1.594, 3.239, 0.92], [-4.783, 5.196, 0.92], [1.594, 8.433, 0.92], [-1.594, 5.196, 0.92], [-1.594, 3.239, 0.92], [3.188, 2.599, 1.841], [-3.188, 5.836, 1.841], [0.0, 2.599, 1.841], [0.0, 0.642, 1.841], [0.0, 7.792, 1.841], [0.0, 5.836, 1.841], [-3.188, 2.599, 1.841], [3.188, 5.836, 1.841], [0.0, 0.002, 3.682], [0.0, 8.433, 3.682], [3.188, 5.196, 3.682], [3.188, 3.239, 3.682], [-3.188, 5.196, 3.682], [-3.188, 3.239, 3.682], [0.0, 5.196, 3.682], [0.0, 3.239, 3.682], [-1.593, 7.79, 4.595], [-1.598, 5.833, 4.598], [1.588, 2.592, 4.594], [-4.782, 5.831, 4.608], [1.601, 7.795, 4.597], [1.596, 5.84, 4.584], [-1.595, 2.598, 4.612], [4.784, 5.835, 4.6], [1.602, 5.187, 6.403], [-1.606, 5.184, 6.431], [4.791, 5.188, 6.433], [-4.78, 5.189, 6.45], [1.616, 8.431, 6.437], [1.578, 3.231, 6.434], [-1.593, 8.422, 6.439], [-1.59, 3.232, 6.465], [0.009, 5.827, 7.306], [3.189, 5.853, 7.325], [-3.208, 7.759, 7.326], [0.026, 7.789, 7.335], [-0.006, 0.636, 7.369], [-3.186, 5.809, 7.385], [0.0, 2.579, 7.392], [3.194, 7.811, 7.406], [-0.002, 5.123, 9.089], [3.168, 5.159, 9.104], [3.143, 3.239, 9.128], [0.067, 8.466, 9.146], [-6.323, 5.214, 9.219], [-3.213, 5.203, 9.268], [-0.01, 3.192, 9.27], [-3.172, 3.24, 9.28], [-1.576, 7.92, 9.962], [-1.504, 5.916, 9.988], [1.575, 5.836, 10.006], [4.723, 5.707, 10.132], [-4.784, 5.877, 10.149], [1.584, 7.893, 10.286], [-1.605, 2.594, 10.301], [1.639, 2.632, 10.299], [1.494, 5.324, 11.334], [-1.261, 6.001, 11.405], [4.62, 5.193, 11.523], [-4.924, 5.394, 12.061], [3.072, 6.609, 12.138], [-0.145, 4.256, 12.167], [-1.783, 7.961, 12.223], [2.302, 3.938, 12.409], [-0.43, 9.645, 12.488], [-2.032, 3.191, 12.473], [0.74, 8.029, 12.519], [-3.64, 7.043, 12.549], [-0.868, 1.484, 12.651], [-2.431, 5.271, 12.722], [-3.707, 3.498, 13.634], [4.238, 4.87, 13.65], [-0.461, 6.239, 13.63], [1.089, 2.296, 13.68], [-4.035, 5.744, 13.913], [3.928, 7.03, 13.957], [0.786, 4.397, 13.948], [-0.791, 8.344, 13.976], [2.028, 6.076, 14.184], [0.499, 10.053, 14.228], [-1.131, 3.526, 14.255], [-2.73, 7.435, 14.313], [0.778, 7.836, 15.227], [2.35, 3.951, 15.25], [-0.837, 1.349, 15.252], [-2.442, 5.228, 15.259], [-4.306, 4.326, 15.527], [0.463, 3.054, 15.523], [-1.112, 6.956, 15.49], [3.62, 5.676, 15.486], [-4.676, 6.494, 15.779], [0.096, 5.212, 15.744], [-1.488, 9.12, 15.77], [-3.072, 2.606, 15.782], [0.468, 9.91, 16.818], [-1.119, 3.429, 16.851], [-2.714, 7.323, 16.838], [2.052, 6.024, 16.825], [1.712, 8.159, 17.09], [0.108, 1.66, 17.098], [-1.481, 5.562, 17.087], [3.292, 4.26, 17.088], [-3.374, 4.664, 17.377], [1.4, 3.354, 17.375], [-0.191, 7.254, 17.347], [4.583, 5.953, 17.357], [-4.674, 6.383, 18.406], [0.105, 5.088, 18.398], [-1.486, 8.979, 18.381], [3.316, 7.693, 18.397], [-1.773, 4.18, 18.688], [2.984, 2.88, 18.68], [1.405, 6.788, 18.651], [-0.196, 0.293, 18.663], [-2.151, 6.326, 18.916], [2.628, 5.007, 18.913], [1.053, 8.941, 18.908], [-0.528, 2.425, 18.941], [-3.372, 4.542, 19.977], [1.412, 3.225, 20.052], [-0.193, 7.179, 19.945], [4.572, 5.871, 19.959], [-2.078, 2.763, 20.28], [-3.758, 6.703, 20.281], [1.051, 5.404, 20.223], [-0.563, 9.329, 20.205]]}}], "notes_on_the_results": {"notes": ["the search could add or remove atoms at the chemical potentials given, as if from a reservoir, and the interface energy includes what that gained; had the two crystals been their only source, with pure elements left over, the same cells would give 1.96 J/m², or less if those elements reacted in turn"]}, "run_times": ["structure search with the learned potential PET-MAD, 4 runs (118 to 228 atoms): 719 to 1,223 s each on 16 vCPUs (AMD EPYC).", "r²SCAN relaxation in our DFT code, 3 runs (118 to 228 atoms): 182 to 435 s each on 16 vCPUs (AMD EPYC).", "r²SCAN single point in our DFT code (118 atoms): 368 s on 16 vCPUs (AMD EPYC).", "r²SCAN single point in our DFT code (172 atoms): 292 s on 16 vCPUs (AMD EPYC).", "r²SCAN single point in our DFT code (228 atoms): 232 s on 60 vCPUs (Intel Xeon)."]}